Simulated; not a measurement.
{"fragment": "Rh(Me-amd)(CO)2", "formula": "RhC6H9N2O2", "covered_by": "Al*, 18 in the cell, or 11.4 a nm²", "abbreviations": {"Me-amd": "N,N'-dimethylacetamidinate, C4H9N2"}, "face": "Rh(111)", "about": "Part of a network of reactions for the thermal atomic layer deposition of Rh on itself. The slab was cut from the crystal at rev-vdW-DF2's lattice (a = 3.811 Å), and is 6.6 Å thick, with its lowest 50% of atoms held. In rev-vdW-DF2's tests of this slab with Cl, CO and an adatom, a finer k-mesh than the energies' moved an energy of adsorption by up to 0.01 eV (0.6%), a wider cell (where the site was the same) by 0.04 eV (2.1%), and more held layers by 0.06 eV (3.0%), where the percentages are of those energies' mean size. The clean slab has no moment in rev-vdW-DF2, but r²SCAN+rVV10 has a magnetic state that is 3 meV an atom lower, which isn't used.", "method": "Plane-wave PAW DFT in our DFT code. rev-vdW-DF2 made the structures and vibrations, from starts that learned potentials proposed, and r²SCAN+rVV10, optB88-vdW and RPBE are single points on those structures. optB88-vdW is close kin to rev-vdW-DF2, so their agreement shows little. RPBE has no dispersion, so it binds large fragments too weakly, to the slab and to each other. A star marks what is adsorbed. Energies are electronic, with no zero-point energy unless they say so. PET-MAD ran with D3 dispersion. The slab is Rh100, with its lowest 50 atoms held, in a cell of 1.57 nm² by 27.5 Å, with a dipole correction. Its k-mesh is 2×2 shifted for structures and 3×3 for energies, which are extrapolated from a Gaussian smearing of 0.2 eV. Each energy had a search for lower electronic states. rev-vdW-DF2's also tested for a magnet, and the other methods have spin only where it found one. In a bond or a structure the slab's atoms are marked (s) and the layer's (l), and z is from the slab's highest atom under the layer alone. Atoms count as bonded within 1.22 times the sum of their covalent radii plus 0.1 Å, and hollows of different stacking aren't told apart. Wavenumbers are with the slab held still, so by the reduced mass the stretch of a bond to one of its atoms is too low, by up to about half where that atom is much the lighter. The layer is held still too, so the stretch of a heavy atom's bond to one of its light atoms can be several times too low. The layer serves as the surface. Its atoms stay near their places in the lowest arrangement found in which all touch the slab, and none of the slab's moves by over about 1.8 Å. Each energy is taken against that layer alone. Whatever the equation names is added to the whole layer. Whether such a layer would form, or last at a process's temperature, isn't tested here.", "the_layer_alone_in_rev-vdW-DF2": {"copies_by_their_bonds": {"Al to 3 Rh": 18}, "contacts_of_bonding_length_between_copies": {"Al–Al": 33}}, "known_errors": ["Against 9 binding energies of H, O and small molecules on Ru, Rh and Ir, derived from measurements, the mean absolute error was 0.33 eV (29% of the mean size) in rev-vdW-DF2, 0.49 (43%) in r²SCAN+rVV10, 0.33 (29%) in optB88-vdW and 0.29 (25%) in RPBE. In rev-vdW-DF2, all of them were too strong. RPBE's error is mostly that of NH₃ and two alkanes, which it binds too weakly or not at all. In rev-vdW-DF2, 7 differences between them of over 0.2 eV (0.61 on average) were 25% off, and 100% had the right sign. So rev-vdW-DF2 missed our pass mark (0.2 eV and 25%, with differences under 50% off and 85% right in sign). Trends between faces are barely tested. No measured case had a halogen, a precursor or a large ligand, or was on Mo or a compound.", "In all 26 whole reactions that were checked against tabulated enthalpies (of metal halides, carbonyls and RuO₄), all four methods put the way from the gaseous precursor to the film too far uphill, by a mean 1.6 to 1.9 eV a molecule (47% to 57% of the mean size). Their spread doesn't show this error, and how it's shared among the steps is unknown.", "That check is of clean faces. Among spectators only two values were checked, water's binding among O on Ru and CO's barrier to burning among O on Rh (with 0.44 of a layer, against the measured 0.5), and the mean absolute error was 0.18 eV (20% of the mean size) in rev-vdW-DF2, 0.33 (37%) in r²SCAN+rVV10, 0.18 (21%) in optB88-vdW and 0.27 (30%) in RPBE. These are too few for a pass.", "A lower arrangement may exist. A fragment that is no step's reactant has seldom had such a start.", "Of 161 random states and tops on covered faces, a search twice as long from another seed found one lower by over 0.1 eV for 29 (18%), by 1.12 eV at most, and only a higher one for 25. It found one for 1 of the 2 that had none.", "In 14 random cases with no spin in the narrower cells, VASP's r²SCAN+rVV10 gave the saddles' heights over their two ends within 0.008 eV of this program's on average (1.0% of their mean size), and 0.04 eV at worst."], "search": "The learned potential PET-MAD relaxed 112 starts, and then 96 changes to the lowest. The starts brought the free molecule down onto the layer, and as that could bond its centre to the surface, 72 more were docked. Another learned potential relaxed the lowest again, with more starts. DFT relaxed 6 of the proposed structures. The given state is from one that was taken from the path of a step.", "reaction": "Rh(Me-amd)(CO)2(g) → Rh(Me-amd)(CO)2*", "its_energy_eV": {"covered": {"rev-vdW-DF2": -3.67, "r²SCAN+rVV10": -4.3, "optB88-vdW": -3.75, "RPBE": -1.77, "range": "2.53 eV, 75% of their mean size (0.63 eV without RPBE)", "signs": "agree"}, "clean": {"rev-vdW-DF2": -3.56, "r²SCAN+rVV10": -4.22, "optB88-vdW": -3.51, "RPBE": -0.97}}, "rise_from_the_clean_face_eV": {"r²SCAN+rVV10": -0.07, "optB88-vdW": -0.24, "RPBE": -0.8, "signs": "agree"}, "in_rev-vdW-DF2": {"bonded": "Rh to 4 Al; N to 2 Al; C to 1 Al; N to 1 Al", "bonded_on_the_clean_face": "Rh to 3 Rh; N to 1 Rh; C to 3 Rh; C to 1 Rh", "bonds_to_the_slab_Å": {"Rh1–Al(l)": [2.5, 2.63, 2.73, 2.87], "N6–Al(l)": [2.01, 2.01], "C7–Al(l)": [2.08], "N12–Al(l)": [1.9]}, "own_bonds_Å": {"C2–N6": 1.49, "N6–C7": 1.53, "C7–C8": 1.53, "Rh1–N12": 2.48, "C7–N12": 1.53, "N12–C13": 1.48, "Rh1–C17": 1.9, "C17–O18": 1.16, "Rh1–C19": 1.89, "C19–O20": 1.16}, "bader_charge_e": -3.3, "bader_charges_e": {"Rh1": -0.61, "C2": 0.28, "N6": -1.48, "C7": -0.06, "C8": 0.02, "N12": -1.27, "C13": 0.32, "C17": 0.85, "O18": -1.13, "C19": 0.86, "O20": -1.12}, "work_function_eV": {"the_layer_alone": 4.57, "with_it": 4.22}, "structure_Å": "Rh1 0.00 0.00 3.26; C2 -1.53 3.55 4.51; H3 -1.15 2.82 5.23; H4 -0.70 4.22 4.23; H5 -2.30 4.17 5.00; N6 -2.05 2.89 3.28; C7 -3.07 1.78 3.54; C8 -3.89 2.09 4.78; H9 -4.75 1.42 4.88; H10 -4.30 3.11 4.70; H11 -3.31 2.04 5.72; N12 -2.43 0.38 3.56; C13 -2.82 -0.47 4.71; H14 -2.45 -1.49 4.53; H15 -3.91 -0.53 4.83; H16 -2.38 -0.12 5.66; C17 0.85 1.33 4.32; O18 1.41 1.92 5.15; C19 0.27 -1.49 4.39; O20 0.48 -2.28 5.21; Al(l) -0.27 -2.16 1.79; Al(l) -2.46 -0.41 1.84; Al(l) -0.61 2.34 1.99; Al(l) 2.02 -0.41 1.84; Al(l) -2.79 4.09 1.85; Al(l) -4.30 1.69 1.87"}, "notes": ["Rh(Me-amd)(CO)2* is bound differently on the clean face (Rh to 3 Rh; N to 1 Rh; C to 3 Rh; C to 1 Rh), so the two faces' values are of unlike states."], "doubts": ["Some of these results are doubtful; see the notes after them."], "notes_on_the_results": {"doubts": ["Rh(Me-amd)(CO)2* moves distant atoms of the slab or the layer by up to 1.14 Å, so its energy may include a change of the face itself.", "In rev-vdW-DF2 3 of 6 starts of Rh(Me-amd)(CO)2* didn't stay as they were. The lowest of those became Rh(CO)2* + Me-amd*, 0.81 eV below the given state, which may be short-lived.", "On PET-MAD 25 of 112 starts of Rh(Me-amd)(CO)2* broke up, so it may split as it lands. Its state is only the lowest that stayed whole.", "Rh(Me-amd)(CO)2* on the clean face has a ligand that touches its Rh only by another atom than the usual C, which is 2.60 Å away."]}, "run_times": ["a search for a fragment's layers with the learned potential PET-MAD (131 atoms): 1,475 s on 16 vCPUs (Intel Xeon).", "anneals by molecular dynamics, and relaxations with a learned potential, and not DFT (118 atoms): 59 s on one shared H100.", "relaxations with a learned potential, and not DFT, 2 runs (118 to 138 atoms): 1 to 63 s each on one shared H100.", "rev-vdW-DF2 relaxation of a slab in our DFT code, 11 runs (118 to 138 atoms): 87 to 1,518 s each on 16 vCPUs (AMD EPYC, Intel Xeon).", "rev-vdW-DF2 single point on a slab in our DFT code, with a search for lower electronic states, 3 runs (118 atoms): 148 to 2,865 s each on 16 vCPUs (Intel Xeon).", "a search for a fragment's poses with the learned potential PET-MAD (138 atoms): 5,637 s on 16 vCPUs (Intel Xeon).", "r²SCAN+rVV10 single point on a slab in our DFT code, with a search for lower electronic states, 2 runs (118 to 138 atoms): 591 to 979 s each on 16 vCPUs (Intel Xeon).", "optB88-vdW single point on a slab in our DFT code, with a search for lower electronic states, 2 runs (118 to 138 atoms): 115 to 253 s each on 16 vCPUs (AMD EPYC, Intel Xeon).", "RPBE single point on a slab in our DFT code, with a search for lower electronic states, 2 runs (118 to 138 atoms): 132 to 167 s each on 16 vCPUs (AMD EPYC, Intel Xeon).", "a run of our DFT code that needed more memory (138 atoms): 340 s on 16 vCPUs (AMD EPYC).", "rev-vdW-DF2 single point on a slab in our DFT code, with a search for lower electronic states (138 atoms): 635 s on 32 vCPUs (Intel Xeon).", "rev-vdW-DF2 force constants of an adsorbate by finite differences in our DFT code, 4 runs (138 atoms): 1,092 to 4,427 s each on 16 vCPUs (AMD EPYC, Intel Xeon)."]}